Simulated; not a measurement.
{"step": "Si• + H₂O → Si–OH + H", "site": "a dangling bond on Si, backed by two Si and one O", "place": "0.5 Å into the Si from interface 1, the upper (001) face of Si under SiO₂", "stack": "HfO₂/SiO₂ on Si(001) (model 2)", "series": ["a molecule that passivates one dangling bond and frees an H atom (at H100, a dangling bond on Si, backed by two Si and one O) in a stack of HfO₂/SiO₂ on Si(001) (model 2), by the molecule"], "model": "The clean cell has 289 atoms and is 10.9 × 10.9 Å in the plane. It repeats 16 Å of Si, 6 Å of amorphous SiO₂, 11 Å of amorphous HfO₂ and 6 Å of amorphous SiO₂, with no vacuum. The cell is a periodic stack of 16 Å of Si(001), at its own r²SCAN lattice in the plane, and 11 Å of amorphous HfO₂, of about 9.3 g/cm³, with 6 Å of amorphous SiO₂ between them on each side. The channel's two faces have 24 Si–O and 4 Si–H bonds, and 2 Si–Si between their own atoms. The film has just enough oxygen to close every shell. The learned potentials NEP89 and PET-MAD melted the film and cooled it over about 160 ps, with restraints that kept the faces' chosen bonds, the layers and a small dipole, and kept it from crystallising. It was chosen from several such quenches for a clean gap and a weak field in the channel, in r²SCAN. r²SCAN made and undid 48 defects in it, to let it settle, and relaxed its atoms and its period. A real interface has many local structures, and this is only one model. The disorder of so small a cell leaves a built-in field of about 0.6 V/nm in the film, in HSE06, which shifts its levels with depth.", "method": "Plane-wave PAW DFT in our DFT code, with waves that fade out about a cutoff of 510 eV and end at 561, the one k-point (¼, ¼, ¼) and 0.01 eV of Gaussian smearing. A model of springs sketched routes for this step, with its possible partners and the sides from which they meet. PET-MAD and another learned potential followed those, and proposed 8 routes. The meta-GGA r²SCAN took a single point at each one's top, and relaxed the ends of the lowest 5, with all atoms free in a fixed lattice. It ran a climbing-image nudged elastic band of five inner images on 2 of them, and the one with about the lowest top is given, with a preference for the named bonds and for low ends. That path dipped under an end, so it was run again from the dip. The screened hybrid HSE06 then relaxed that route's ends and band again. The values in the double range-separated hybrid HISS and the long-range corrected hybrid LC-ωPBE are single points on HSE06's structures. The values in r²SCAN+rVV10 and the GGA RPBE are single points on r²SCAN's structures. The periodic images of each stage's fitted dipole are removed by this study's own model of layered dielectrics. Every functional's start, top and end were solved with a search for lower electronic states. This is one step at one site of one model, and another mechanism can be lower. The energies have no vibrations, tunnelling or temperature.", "known_errors": "Against 10 measured activation energies of H₂'s reaction with dangling bonds and of the H's loss, with zero-point terms, HSE06 was 0.35 eV off on average (16% of their size). That missed our marks, but beat predicting no change between like cases. The others' mean misses were: HISS 0.36 eV (17%), r²SCAN 0.39 eV (18%). At the Si and Ge of a channel, its barriers counted from H₂ in the gas were on average 0.33 eV too low (21%), and its energies to free an H atom 0.48 eV too high (18%). Some of the measured barriers count from H₂ dissolved in the oxide, which could move that first error by 0.1 eV (6%) either way. Those are all in Si, SiGe, SiC or SiO₂, and no other material's, passivant's or step's energy was checked. In 162 cases drawn at random, a wider search from another seed found a top over 0.1 eV lower in r²SCAN for 11, by up to 1.05 eV (65% of its barrier). In 124 cases, VASP's r²SCAN barrier on the same structures differed by 0.01 eV on average (0.9%). A site alone was relaxed once from the clean stack's structure, with no search for lower forms. ", "notes": ["In HSE06 and r²SCAN the H that is given off ends bonded to Si90, and not as a free atom."], "conventions": "The reaction energy is the end's less the start's. Each is this route's own local minimum, with the reactants or the products side by side, and their lowest form can lie well under it. Atoms keep their numbers in the clean stack, but for added ones and the site's own H, which follow those, and z runs across the layers. Each near atom is given in one periodic image, so a bond may cross the cell's edge. An IAO charge is an atom's charge in our DFT code's intrinsic atomic orbitals.", "bonds_in_HSE06": {"broken": ["Si81–Si90", "O290–H292"], "formed": ["Si89–O290", "Si90–H292"]}, "barrier_eV": {"HSE06": 0.44, "HISS": 0.55, "LC-ωPBE": 0.56, "r²SCAN": 0.38, "r²SCAN+rVV10": 0.38, "RPBE": 0.43}, "reverse_barrier_eV": {"HSE06": 2.07, "HISS": 2.33, "LC-ωPBE": 2.34, "r²SCAN": 2.07, "r²SCAN+rVV10": 2.04, "RPBE": 1.82}, "reaction_energy_eV": {"HSE06": -1.63, "HISS": -1.77, "LC-ωPBE": -1.78, "r²SCAN": -1.69, "r²SCAN+rVV10": -1.66, "RPBE": -1.39}, "eV over the neutral dangling bond alone and H₂O in the gas": {"start": {"HSE06": -0.15, "HISS": -0.17, "LC-ωPBE": -0.12, "r²SCAN": -0.33, "r²SCAN+rVV10": -0.52, "RPBE": 0.05}, "top": {"HSE06": 0.28, "HISS": 0.39, "LC-ωPBE": 0.44, "r²SCAN": 0.05, "r²SCAN+rVV10": -0.14, "RPBE": 0.47}, "end": {"HSE06": -1.78, "HISS": -1.94, "LC-ωPBE": -1.9, "r²SCAN": -2.02, "r²SCAN+rVV10": -2.17, "RPBE": -1.35}}, "agreement_of_the_functionals": {"spread_of_the_barrier": "0.18 eV, or 41% of HSE06's barrier", "all_give_the_reaction_energy_one_sign": true}, "paths": {"HSE06": {"distance_along_it_angstrom": [0.0, 1.68, 3.11, 4.52, 5.88, 7.26, 8.55], "uncorrected_energy_eV": [0.0, 0.22, 0.05, 0.08, 0.43, -1.36, -1.64], "lengths_angstrom": {"Si81–Si90": [2.45, 2.45, 2.44, 2.44, 2.5, 2.93, 3.19], "Si89–O290": [2.94, 2.15, 1.91, 1.91, 1.79, 1.64, 1.64], "Si90–H292": [5.76, 5.35, 4.53, 3.29, 2.11, 1.49, 1.48], "O290–H292": [0.97, 0.97, 0.97, 0.97, 1.24, 2.67, 3.37]}}, "r²SCAN": {"distance_along_it_angstrom": [0.0, 1.66, 3.25, 4.91, 6.49, 7.8, 9.16], "uncorrected_energy_eV": [0.0, 0.19, 0.14, 0.12, 0.37, -1.39, -1.7], "lengths_angstrom": {"Si81–Si90": [2.46, 2.45, 2.44, 2.44, 2.5, 2.88, 3.19], "Si89–O290": [2.99, 2.23, 1.92, 1.91, 1.79, 1.64, 1.64], "Si90–H292": [5.76, 5.43, 4.87, 3.42, 2.15, 1.49, 1.48], "O290–H292": [0.97, 0.97, 0.97, 0.97, 1.23, 2.59, 3.37]}}}, "hydrogen's_vibrations_in_r²SCAN": {"moving_atoms_with_all_others_held": ["H292"], "harmonic_modes_per_cm": {"start": [592, 1177, 3541], "top": ["1071i", 822, 1074], "end": [596, 753, 2181]}, "zero_point_energy_to_add_eV": {"barrier": {"H": -0.212, "D": -0.15}, "reverse_barrier": {"H": -0.101, "D": -0.072}, "reaction_energy": {"H": -0.11, "D": -0.078}}}, "rates": {"about": "Estimates as (kT/h) exp(−barrier/kT), with any zero-point term above, and with no entropy or tunnelling. They are for atoms that already lie as at that end, so the supply of a reactant isn't in them. A barrier under 0.15 eV has none, nor has a path with no top between its ends, or an end that is held or that lies over a dip. The isotope ratio is from the harmonic partition functions of the modes above. An error of 0.1 eV is a factor of 18 at 125 °C, and of 6 at 400 °C.", "forward at 125 °C": {"log10_per_second": {"HSE06": 10.0, "HISS": 8.6, "LC-ωPBE": 8.5, "r²SCAN": 10.8, "r²SCAN+rVV10": 10.8, "RPBE": 10.2}, "spread_in_decades": 2.3, "rate_over_that_with_D_for_every_moving_H": 6.3}, "forward at 400 °C": {"log10_per_second": {"HSE06": 11.4, "HISS": 10.6, "LC-ωPBE": 10.5, "r²SCAN": 11.9, "r²SCAN+rVV10": 11.9, "RPBE": 11.5}, "spread_in_decades": 1.4, "rate_over_that_with_D_for_every_moving_H": 3.0}, "reverse at 125 °C": {"log10_per_second": {"HSE06": -12.0, "HISS": -15.3, "LC-ωPBE": -15.4, "r²SCAN": -12.0, "r²SCAN+rVV10": -11.6, "RPBE": -8.8}, "spread_in_decades": 6.6, "rate_over_that_with_D_for_every_moving_H": 2.6}, "reverse at 400 °C": {"log10_per_second": {"HSE06": -1.6, "HISS": -3.5, "LC-ωPBE": -3.6, "r²SCAN": -1.6, "r²SCAN+rVV10": -1.4, "RPBE": 0.3}, "spread_in_decades": 3.9, "rate_over_that_with_D_for_every_moving_H": 1.9}}, "electrons_in_HSE06": {"gap of Si, eV": 1.13, "start": {"iao_charges": {"O290": -0.79, "H291": 0.4, "H292": 0.39, "Si89": 0.55}, "hirshfeld_spins": {"Si89": 0.54, "Si86": 0.08}, "localised orbitals over the valence edge of Si": [{"eV": 0.2, "spin": "up", "filling": 1.0, "largest_shares": {"Si89": 0.4, "Si86": 0.09, "Si83": 0.07}}]}, "top": {"iao_charges": {"O290": -0.69, "H291": 0.43, "H292": 0.21, "Si89": 0.99}, "hirshfeld_spins": {"Si90": 0.23, "H292": 0.17, "Si81": 0.15, "O290": 0.1}, "localised orbitals over the valence edge of Si": [{"eV": 0.2, "spin": "up", "filling": 1.0, "largest_shares": {"H292": 0.17, "Si81": 0.16, "Si90": 0.12, "O290": 0.05}}, {"eV": 1.47, "spin": "down", "filling": 0.0, "largest_shares": {"H292": 0.14, "Si90": 0.12, "Si81": 0.12, "Si76": 0.04}}]}, "end": {"iao_charges": {"O290": -0.84, "H291": 0.41, "H292": -0.1, "Si89": 1.07}, "hirshfeld_spins": {"Si81": 0.45, "Si90": 0.08}, "localised orbitals over the valence edge of Si": [{"eV": 1.13, "spin": "down", "filling": 0.0, "largest_shares": {"Si81": 0.34}}]}}, "ends_in_HSE06": {"start": [{"atom": "O290", "bonds_angstrom": {"H291": 0.959, "H292": 0.966}, "bond_angles_degrees": [104.8]}, {"atom": "H291", "bonds_angstrom": {"O290": 0.959}}, {"atom": "H292", "bonds_angstrom": {"O290": 0.966}}, {"atom": "Si89", "bonds_angstrom": {"O97": 1.657, "Si83": 2.324, "Si86": 2.325}, "bond_angles_degrees": [106.2, 107.1, 110.0]}], "end": [{"atom": "O290", "bonds_angstrom": {"H291": 0.958, "Si89": 1.639}, "bond_angles_degrees": [119.4]}, {"atom": "H291", "bonds_angstrom": {"O290": 0.958}}, {"atom": "H292", "bonds_angstrom": {"Si90": 1.48}}, {"atom": "Si89", "bonds_angstrom": {"O290": 1.639, "O97": 1.643, "Si83": 2.317, "Si86": 2.338}, "bond_angles_degrees": [104.8, 106.6, 109.3, 110.1, 110.9, 114.8]}]}, "near_atoms_in_HSE06_angstrom": {"start": {"H292": [-0.76, -2.28, 2.79], "O290": [-0.62, -1.73, 2.0], "H291": [-0.92, -0.85, 2.26], "Si90": [1.82, 1.53, -0.68], "Si89": [-1.79, -1.91, -0.69], "O101": [2.23, 1.13, 0.89], "Si81": [-0.19, 2.26, -1.87], "Si82": [2.41, -0.33, -2.01], "O136": [2.05, -0.07, 3.06], "Si83": [-0.3, -3.11, -2.01], "Si86": [-2.97, -0.4, -2.01], "O99": [-3.03, 2.28, -0.2], "O102": [-1.12, 3.75, 0.62], "Si91": [-1.91, 3.35, -0.73], "O97": [-2.9, -2.99, -0.11], "Si94": [-4.07, 1.08, -0.57], "O105": [-4.39, 0.31, 0.84], "Si95": [3.39, 3.31, -0.8], "O243": [0.57, 4.05, 2.45], "Si270": [2.07, -1.24, 4.14], "O253": [2.58, -2.5, 3.31], "O283": [-3.79, 0.45, 3.45], "Si216": [-0.38, 4.89, 1.42], "O178": [-1.71, -0.42, 4.89], "O199": [0.66, -1.69, 4.87], "Si146": [-4.84, -0.12, 2.33], "Si259": [-2.81, 0.82, 4.71], "Si96": [-4.16, -3.99, -0.42], "O180": [-1.0, -3.66, 4.17], "Si75": [-1.71, -4.53, -3.25], "O221": [-1.55, -5.13, 2.11], "Si78": [-4.43, -1.72, -3.28], "Si277": [-0.55, -1.02, 5.84], "Si201": [-2.11, -4.58, 3.5], "O173": [-3.58, -3.89, 3.34], "Hf271": [0.39, -3.95, 5.64]}, "top, those over 0.1 Å from the start": {"H292": [0.0, 0.0, 0.0], "O290": [-0.88, -0.82, 0.32], "H291": [-1.42, -0.34, 0.97], "Si90": [1.55, 1.33, -0.52], "Si89": [-1.81, -1.81, -0.85], "O101": [2.43, 1.13, 0.93], "Si81": [-0.27, 2.27, -1.96], "Si86": [-3.07, -0.31, -2.07], "O97": [-2.85, -2.83, -0.09], "Si95": [3.14, 3.21, -0.72], "Si96": [-4.09, -3.91, -0.4]}, "end, those over 0.1 Å from the start": {"H292": [0.62, 1.69, 0.4], "O290": [-1.09, -1.21, 0.59], "H291": [-1.51, -0.51, 1.09], "Si90": [1.95, 1.57, -0.23], "Si89": [-1.89, -1.87, -0.69], "O101": [3.02, 1.21, 1.0], "Si81": [-0.45, 2.34, -2.19], "Si82": [2.26, -0.21, -1.83], "O136": [2.15, -0.17, 3.01], "Si86": [-3.08, -0.35, -1.99], "O102": [-1.03, 3.75, 0.47], "O97": [-3.01, -2.95, -0.16], "Si95": [3.3, 3.44, -0.72], "O243": [0.61, 3.98, 2.39], "Si270": [2.12, -1.33, 4.11], "O253": [2.56, -2.61, 3.25], "O283": [-3.54, 0.33, 3.43], "O178": [-1.61, -0.51, 4.98], "Si146": [-4.62, -0.27, 2.4], "Si259": [-2.66, 0.74, 4.75], "O180": [-0.95, -3.79, 4.19], "O221": [-1.55, -5.26, 2.11], "Si277": [-0.44, -1.12, 5.89], "Si201": [-2.06, -4.7, 3.52], "O173": [-3.57, -4.11, 3.4], "Hf271": [0.47, -4.06, 5.6]}}, "other_routes_in_r²SCAN": ["Its end relaxed to quite another structure.", "Its top lies 0.00 eV over the given one's."], "run_times": ["r²SCAN relaxation in our DFT code (289 atoms): 183 s on 16 vCPUs (AMD EPYC).", "r²SCAN single point with a search for lower states in our DFT code, 2 runs (288 to 289 atoms): 187 to 261 s each on 32 vCPUs (AMD EPYC, Intel Xeon).", "sketches of the reaction's routes from a model of springs: 4 s on 2 vCPUs (AMD EPYC).", "searches for saddles and their ends with a learned potential, and not DFT (291 atoms): 303 s on one shared H100.", "r²SCAN single point in our DFT code, 8 runs (291 atoms): 150 to 617 s each on 16 vCPUs (AMD EPYC, AMD EPYC 9755, Intel Xeon, Intel Xeon 6975P-C).", "r²SCAN relaxation of a reaction's end in our DFT code, 15 runs (288 to 291 atoms): 311 to 3,487 s each on 16 vCPUs (AMD EPYC, Intel Xeon, Intel Xeon 6975P-C).", "search of the reaction's routes with the learned potential PET-MAD (291 atoms): 1,048 s on 16 vCPUs (AMD EPYC).", "r²SCAN elastic band in our DFT code, 2 runs (291 atoms): 7,724 to 8,526 s each on 32 vCPUs (AMD EPYC, Intel Xeon).", "r²SCAN relaxation of a reaction's end in our DFT code, 2 runs (291 atoms): 19 to 23 s each on one H100.", "r²SCAN elastic band in our DFT code (291 atoms): 239 s on one H100.", "r²SCAN single point with a search for lower states in our DFT code, 3 runs (291 atoms): 19 to 23 s each on one H100.", "HSE06 relaxation in our DFT code (289 atoms): 627 s on 32 vCPUs (AMD EPYC).", "HSE06 single point with a search for lower states in our DFT code, 2 runs (288 to 289 atoms): 57 to 73 s each on one H200.", "HSE06 relaxation of a reaction's end in our DFT code, 2 runs (291 atoms): 47 to 57 s each on one H100.", "HSE06 elastic band in our DFT code (291 atoms): 697 s on one H100.", "HSE06 single point with a search for lower states in our DFT code, 3 runs (291 atoms): 67 to 93 s each on one H100.", "HSE06 relaxation of a reaction's end in our DFT code (288 atoms): 33 s on one H200.", "HISS single point with a search for lower states in our DFT code, 3 runs (291 atoms): 82 to 112 s each on one H100.", "HISS single point with a search for lower states in our DFT code, 2 runs (288 to 289 atoms): 76 to 122 s each on one H200.", "RPBE single point with a search for lower states in our DFT code, 3 runs (291 atoms): 16 to 19 s each on one H100.", "RPBE single point with a search for lower states in our DFT code, 2 runs (288 to 289 atoms): 129 to 229 s each on 32 vCPUs (AMD EPYC).", "r²SCAN+rVV10 single point with a search for lower states in our DFT code, 3 runs (291 atoms): 20 to 23 s each on one H100.", "r²SCAN+rVV10 single point with a search for lower states in our DFT code, 2 runs (288 to 289 atoms): 217 to 269 s each on 32 vCPUs (AMD EPYC).", "LC-ωPBE single point with a search for lower states in our DFT code, 3 runs (291 atoms): 152 to 225 s each on one H100.", "LC-ωPBE single point with a search for lower states in our DFT code, 2 runs (288 to 289 atoms): 136 to 143 s each on one H200.", "r²SCAN displacements of hydrogen in our DFT code, 3 runs (291 atoms): 553 to 2,310 s each on 16 vCPUs (AMD EPYC, Intel Xeon)."]}